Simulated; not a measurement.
{"formula": "SrCa2O3", "space_group": "P-3m1", "property": "lattice thermal conductivity", "of": {"temperature_K": 600}, "method": {"name": "the phonons' Boltzmann equation with three-phonon, four-phonon and isotope scattering, and wave-like tunnelling between branches, on forces from r²SCAN", "program": "The DFT code, phono3py 4.13 and FourPhonon 1.3, with our own scripts for the force constants", "known_error": "In our test of r²SCAN near 300 K on 7 crystals with such strongly damped phonons, it was typically a factor of 1.4 from the measured value, and mostly too low."}, "notes": ["Sr and Ca are ordered here on sites with like surroundings, over which a real sample may mix them at random. The conductivity is the ordered model's. Scattering by disorder is left out, so the disordered alloy's may be several times lower, above all where it mixes unlike masses.", "The conductivity is a mean over directions, for the perfect lattice as it is at 0 K, whether or not that survives to this temperature.", "The force constants were fitted to the forces in 124 randomly displaced supercells, with Born charges found by perturbation theory with r²SCAN.", "The strongest bonds set the cubic forces' share, which says little of a loosely held atom.", "The carriers' medians are weighted by the heat that each mode carries, and that of the free path needn't be the product of the other two. These medians follow whichever modes still carry the heat, so more scattering can raise them.", "Branches are counted from the lowest at each wavevector.", "The phonons' mesh has 2,023 wavevectors, and a listed mode's share of the heat is that of all its equivalent wavevectors together. The modes nearest Γ also stand for the longer waves that the mesh misses, so their shares, and those of the lowest frequencies, depend on the mesh.", "Tunnelling between branches is in the conductivity, and is left out of the shares of the heat and of the medians.", "The grains' walls are taken to scatter every phonon. The values by axis within one grain have the bulk crystal's tunnelling.", "An element's sites are numbered in the order in which the structure lists them.", "Wavevectors q are in the reciprocal axes of the conventional cell.", "The remaining notes are on the crystal's structure and ground state.", "The gap in r²SCAN is typically 20 to 30% too narrow, by our tests."], "caution": "Some of these results are doubtful; see the notes after them.", "structure": {"cell": {"a": 3.474, "c": 8.536}, "sites": [["Sr", "1a", 0, 0, 0], ["Ca", "2d", "1/3", "2/3", 0.3401], ["O", "1b", 0, 0, 0.5], ["O", "2d", "1/3", "2/3", 0.8198]], "relaxed_in": "r²SCAN", "starting_structure": "a calculated one from the Open Quantum Materials Database"}, "values": {"conductivity_W_per_m_K": 4.3, "conductivity_by_axis_W_per_m_K": {"a": 4.5, "b": 4.5, "c": 4.0}, "isotopically_pure_conductivity_W_per_m_K": 4.3, "conductivity_in_100_nm_grains_W_per_m_K": 3.4, "conductivity_by_axis_within_one_100_nm_grain_W_per_m_K": {"a": 3.7, "b": 3.7, "c": 2.7}, "frequency_below_which_heat_is_carried_in_100_nm_grains_cm-1": {"50%": 118, "90%": 302}, "percent_of_heat_by_the_lowest_three_branches_in_100_nm_grains": 59, "lattice_thermal_diffusivity_mm2_per_s": 1.6, "isochoric_heat_capacity_MJ_per_m3_K": 2.68, "heat_carriers": {"median_free_path_nm": 13, "median_speed_km_per_s": 3.7, "median_lifetime_ps": 3.3, "percent_of_heat_capacity_that_carries_half_the_heat": 1.1}, "frequency_below_which_heat_is_carried_cm-1": {"50%": 87, "90%": 249}, "percent_of_heat_by_frequency_cm-1": {"0 to 50": 25, "50 to 100": 31, "100 to 150": 15, "150 to 200": 10, "200 to 250": 10, "250 to 300": 2, "300 to 350": 3, "350 to 400": 2, "over 400": 3}, "percent_of_heat_by_branch": {"1": 22, "2": 24, "3": 23, "4": 5, "5": 4, "6": 4, "7 to 18": 18}, "modes_that_carry_the_most_heat": [{"branch": 1, "at": "q = (1/17, 0, 1/7)", "equivalent_wavevectors": 6, "frequency_cm-1": 35, "speed_km_per_s": 3.9, "lifetime_ps": 61, "percent_of_heat": 5.0}, {"branch": 2, "at": "q = (1/17, 0, 1/7)", "equivalent_wavevectors": 6, "frequency_cm-1": 35, "speed_km_per_s": 4.0, "lifetime_ps": 51, "percent_of_heat": 4.3}, {"branch": 3, "at": "q = (1/17, 0, 0)", "equivalent_wavevectors": 6, "frequency_cm-1": 45, "speed_km_per_s": 6.8, "lifetime_ps": 12, "percent_of_heat": 3.7}, {"branch": 3, "at": "q = (0, 0, 1/7)", "equivalent_wavevectors": 2, "frequency_cm-1": 40, "speed_km_per_s": 7.0, "lifetime_ps": 36, "percent_of_heat": 3.5}, {"branch": 3, "at": "q = (0, 1/17, 1/7)", "equivalent_wavevectors": 6, "frequency_cm-1": 60, "speed_km_per_s": 6.7, "lifetime_ps": 11, "percent_of_heat": 2.6}, {"branch": 1, "at": "q = (0, 1/17, 1/7)", "equivalent_wavevectors": 6, "frequency_cm-1": 35, "speed_km_per_s": 4.1, "lifetime_ps": 23, "percent_of_heat": 2.0}, {"branch": 1, "at": "q = (1/17, 0, 0)", "equivalent_wavevectors": 6, "frequency_cm-1": 27, "speed_km_per_s": 4.0, "lifetime_ps": 19, "percent_of_heat": 2.0}, {"branch": 2, "at": "q = (1/17, 1/17, 2/7)", "equivalent_wavevectors": 12, "frequency_cm-1": 64, "speed_km_per_s": 3.8, "lifetime_ps": 16, "percent_of_heat": 1.8}], "heat_capacity_weighted_anharmonic_linewidth_percent_of_frequency": 5.3, "cubic_forces_at_classical_thermal_displacements_percent_of_harmonic": 21, "four_phonon_percent_of_heat_carrying_phonons_scattering": 12, "tunnelling_percent_of_conductivity": 8}, "ground_state": {"method": "r²SCAN", "program": "dft", "energy_above_hull_meV_per_atom": 25, "magnetic_order": "none"}, "notes_on_the_results": {"notes": ["The conductivity would be 14% higher without four-phonon scattering, and unchanged in the relaxation-time approximation.", "Our own correction for the longest sound waves, which phono3py's mesh samples poorly, gives 10% of the conductivity.", "Tunnelling isn't calculated again for the mean values without four-phonon scattering, with one isotope of each element and in grains, but is held at 0.36 W/(m K).", "By the fitted force constants, the lowest optical mode at Γ is 120 cm⁻¹, moving the atoms mostly perpendicular to c, with 54% of its kinetic energy on Sr and 40% on Ca; and the lowest mode of the waves that double the cell, at A, is 70 cm⁻¹, moving the atoms mostly perpendicular to c, with 78% of its kinetic energy on Sr, 11% on O (11% on O2) and 10% on Ca.", "At 600 K its phonons are strongly damped. Heat then also shifts their frequencies, which is left out, and can change the value by a third or more.", "A separate calculation of its harmonic spectrum, by frozen waves, found no imaginary mode at its own wavevectors."]}, "run_times": {"this_property": ["Drawing of randomly displaced supercells: 1 s on 4 vCPUs (AMD EPYC).", "r²SCAN single point, 128 runs: from 5 s (18 atoms, 2×2×2 k-mesh) to 14 s (30 atoms, 8 k-points) on 4 vCPUs (AMD EPYC), summing to 19 min.", "r²SCAN DFPT permittivity and Born charges with their ground state (6 atoms, 144 k-points, further k-points of its own for the field's response): 25 s on 4 vCPUs (AMD EPYC 7R13).", "phono3py and FourPhonon, phonon Boltzmann transport with three-phonon scattering and randomly sampled four-phonon processes, after a fit of force constants to given forces (6 atoms, 2,023 three-phonon q-points): 2.5 min on 16 vCPUs (AMD EPYC).", "Together these used 2.0 vCPU-hours."]}}